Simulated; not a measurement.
{"formula": "V4CrFe", "space_group": "P4/mmm", "property": "electric field gradients and quadrupole couplings", "method": {"name": "r²SCAN", "program": "dft", "known_error": "In our tests on 74 crystals, none a known magnet or with a U, 83 quadrupole couplings lay typically 10% from the measured ones, but small ones can be far off, and in four salts with nearly degenerate d orbitals Fe's Mössbauer splittings were mostly 1.6 to 3 times too large."}, "notes": ["The gradients are for atoms at rest. Vzz is the tensor's principal value of largest size. A coupling is the size of eQVzz/h, for the isotope's tabulated quadrupole moment Q (Stone, IAEA, INDC(NDS)-0833, 2021). A site's number counts its element's sites in the structure's order.", "The gradients are those of the magnetic state, whose order, uneven filling of the orbitals or slight distortion can give a site a gradient or an asymmetry that the structure's symmetry forbids. Where it makes a site's atoms differ, the largest is given. An NQR line leaves out the hyperfine field of that order, which would split it.", "The remaining notes are on the crystal's structure and ground state.", "r²SCAN puts the magnetic metals Cr, Fe and Co too low in energy beside many of their compounds, so one that has been made can seem unstable, most of all where that element is among its competing phases.", "r²SCAN can give a metal moments that are too large, or that the real one lacks, and can choose the wrong order."], "caution": "Some of these results are doubtful; see the notes after them.", "values": {"sites": {"V1": {"Vzz_1e21_V_per_m2": 0.65, "asymmetry": 0.0, "Vzz_axis": "along c", "isotope": "51V", "quadrupole_coupling_size_MHz": 0.818, "highest_NQR_line_MHz": 0.175}, "V2": {"Vzz_1e21_V_per_m2": 1.23, "asymmetry": 0.0, "Vzz_axis": "along c", "isotope": "51V", "quadrupole_coupling_size_MHz": 1.54, "highest_NQR_line_MHz": 0.33}, "Cr": {"Vzz_1e21_V_per_m2": 0.2, "asymmetry": 0.0, "isotope": "53Cr", "quadrupole_coupling_size_MHz": 0.718, "highest_NQR_line_MHz": 0.359}, "Fe": {"Vzz_1e21_V_per_m2": -2.75, "asymmetry": 0.0}}}, "structure": {"cell": {"a": 2.927, "c": 8.83}, "sites": [["V", "2g", 0, 0, 0.3371], ["V", "2h", 0.5, 0.5, 0.1621], ["Cr", "1a", 0, 0, 0], ["Fe", "1d", 0.5, 0.5, 0.5]], "relaxed_in": "r²SCAN", "starting_structure": "a calculated one from the Alexandria database"}, "ground_state": {"method": "r²SCAN", "program": "dft", "energy_above_hull_meV_per_atom": 8, "magnetic_order": "ferrimagnetic", "kind_of_order_is_decided_in_this_method": false}, "notes_on_the_results": {"notes": ["By Löwdin's projections, V1's d orbitals hold 3.99 electrons, and dxy + dx²−y² − (dxz + dyz)/2 − dz² is 0.00, with z along the axis of Vzz; V2's d orbitals hold 3.99 electrons, and dxy + dx²−y² − (dxz + dyz)/2 − dz² is 0.00, with z along the axis of Vzz. These counts move charge from anions to cations, so they compare only between sites with like neighbours, and to about 0.03 electron. A positive imbalance makes Vzz more positive, but uneven p orbitals, which aren't counted, often outweigh it.", "At Cr and Fe, a coarser mesh of k-points may change the gradient by up to a quarter, or by 0.04 × 10²¹ V/m² where it is small.", "The remaining notes are on the crystal's structure and ground state.", "Another structure of this formula, one built by analogy with a form of V₄MnFe, in space group C2/m, lies 7 meV per atom below the crystal."]}, "run_times": {"this_property": ["r²SCAN single point with electric field gradients (6 atoms, 5,292 k-points, spin-polarised): 72 s on 16 vCPUs (AMD EPYC).", "r²SCAN single point with electric field gradients (6 atoms, 2,250 k-points, spin-polarised): 2.1 min on 4 vCPUs (AMD EPYC).", "r²SCAN single point (6 atoms, 1,152 k-points, spin-polarised): 72 s on 4 vCPUs (AMD EPYC).", "Together these used 33 vCPU-minutes."]}}